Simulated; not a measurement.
{"formula": "Nb2Co2Ni", "space_group": "Immm", "property": "plasma frequency and Fermi velocity", "method": {"name": "r²SCAN", "program": "The DFT code and BoltzTraP2 26.3.1", "known_error": "In our tests on 28 metals, its plasma frequencies missed the measured ones by 13% in the median and were mostly too high, most of all in the magnets Fe and FeSn, at 1.7 and 2.6 times the measured."}, "notes": ["BoltzTraP2 interpolated the bands from 260 irreducible k-points. The sums over the Fermi surface are at 300 K, without spin–orbit coupling. The plasma frequency is Drude's, unscreened. All electrons are taken to have one mean free path λ, which isn't calculated. Correlations that make electrons heavier are left out.", "These are the figures of the magnetic order that is given, and can change much with that order.", "The remaining notes are on the crystal's structure and ground state.", "r²SCAN puts the magnetic metals Cr, Fe and Co too low in energy beside many of their compounds, so one that has been made can seem unstable, most of all where that element is among its competing phases.", "r²SCAN can give a metal moments that are too large, or that the real one lacks, and can choose the wrong order."], "structure": {"cell": {"a": 3.931, "b": 4.839, "c": 7.16}, "sites": [["Nb", "4i", 0, 0, 0.2925], ["Co", "4g", 0, 0.2722, 0], ["Ni", "2b", 0, 0.5, 0.5]], "relaxed_in": "r²SCAN", "starting_structure": "a calculated one from the Alexandria database"}, "values": {"plasma_frequency_eV": 3.16, "rms_fermi_velocity_1e5_m_per_s": 2.67, "resistivity_times_mean_free_path_1e-16_ohm_m2": 14.5, "lowest_plasma_frequency_eV": 2.73, "highest_plasma_frequency_eV": 3.76, "resistivity_times_mean_free_path_along_best_axis_1e-16_ohm_m2": 10.7, "resistivity_times_mean_free_path_along_worst_axis_1e-16_ohm_m2": 17.7}, "ground_state": {"method": "r²SCAN", "program": "dft", "energy_above_hull_meV_per_atom": 134, "magnetic_order": "antiferromagnetic"}, "notes_on_the_results": {"notes": ["The plasma frequency is 3.76 eV along a, 2.89 along c and 2.73 along b, with a root mean square of 3.16. On their own k-mesh, these sums have 0.73 states per eV and atom at the Fermi level.", "The resistivity times λ is 10.7 × 10⁻¹⁶ Ω m² along a, 17.6 along b and 17.7 along c, with a harmonic mean of 14.5."]}, "run_times": {"this_property": ["r²SCAN single point with band energies, 3 runs (10 atoms, 640 k-points, spin-polarised): from 34 s (bands at 105 k-points) to 58 s (bands at 320 k-points) on 16 vCPUs (Intel Xeon), summing to 2.1 min.", "BoltzTraP2, band interpolation and Boltzmann transport, 2 runs (10 atoms): 5 s (20 bands, 260 irreducible k-points) and 6 s (18 bands, 105 irreducible k-points) on 4 vCPUs (Intel Xeon).", "Together these used 34 vCPU-minutes."]}}